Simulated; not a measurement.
{"property": "capture of carriers at a defect's level", "host": "crystalline InGaZnO₄, with Ga and Zn ordered in rows", "formula": "InGaZnO4", "space_group": "P2/m", "defect": "Si on a site of Ga next to a vacancy of Zn", "symbol": "Si_Ga–v_Zn", "level": "(0/-1)", "series": ["Capture at the levels of Si_Ga–v_Zn in crystalline InGaZnO₄, with Ga and Zn ordered in rows", "Capture at the (0/-1) level of Si_Ga in crystalline InGaZnO₄, with Ga and Zn ordered in rows, alone and with a neighbouring defect", "Capture at the (0/-1) level of v_Zn in crystalline InGaZnO₄, with Ga and Zn ordered in rows, alone and with a neighbouring defect"], "method": "Every value is calculated by DFT, and not measured, in our plane-wave PAW DFT code. Each is under its method's name: the screened hybrid HSE06; DD-r²SCAN, which is r²SCAN with a share of 1/ε∞ = 0.247 of unscreened exact exchange; the middle-range hybrid HISS; or plain r²SCAN, whose gap is too narrow. The cell has 168 sites, on r²SCAN's lattice, with one mean-value k-point and smooth cutoffs centred on 510 eV (HSE06 and HISS) and 540 eV (DD-r²SCAN and r²SCAN). Each charge's start came from a search of many sites, shapes and spins in r²SCAN and HSE06, on an earlier build. HSE06 relaxed those starts. To find two states that a downhill path joins, one charge's structure is then given the other charge and relaxed. Each method relaxed both states at those spins, and followed each along the line through the minima, with closed shells kept unpolarised. Lower electronic states were searched for at both minima's structures, and not at the other points. The points take a looser SCF tolerance than the default, which moved a test's energy by under 0.2 meV. Where the carrier leaves its orbital on the defect, the difference of the two curves is extended as a straight line. Levels have Kumagai and Oba's correction (Phys. Rev. B 89, 195205), and count from that method's own band edges. The ions beyond the cell are added, as a second vibration that a point charge displaces, to the relaxation energies, Huang–Rhys factors, light, barriers and cross-sections. Cross-sections follow Alkauskas, Yan and Van de Walle (Phys. Rev. B 90, 075202), on each method's anharmonic curves. All take HSE06's electron–phonon coupling with the bands within 26 meV of the edge, uncorrected for the cell's charge, and a point charge's Sommerfeld factor at HSE06's harmonic mean mass. That analysis is by our own code. There is no spin–orbit coupling, dispersion term, vibrational entropy or narrowing of the gap by vibrations.", "lab_check": {"result": "This kind missed most of the marks that were set before it was compared with measurements. Only its levels passed. The figures are HSE06's, mostly for Si, Ge and GaN, and no gate oxide or silicon nitride was checked.", "levels": "Passed in HSE06 and DD-r²SCAN, and missed in the other two. 55 of 57 were found, and missed by 0.13 eV on average (10% of the gap), and by up to 0.67. DD-r²SCAN's missed by 0.13, HISS's by 0.18 and r²SCAN's by 0.28. Differences within a host missed by 0.14 eV, which is 90% of their mean size, though those over 0.2 eV had the right sign in 93% of pairs. The only three in oxides (Ga₂O₃ and ZnO) were all about 0.4 eV too shallow (34 to 71% of their depth). HSE06's gaps of GaN and AlN are 8% too narrow, and the other hybrids' 5 to 16% too wide. Oxides' gaps may be further off.", "relaxation_energies": "Missed. 20 were too large by 0.17 eV on average (53% of the measured mean), as an offset and not a factor, and the other hybrids' were larger still. In GaN about 0.07 eV of that comes from how the measured ones are defined. Changes within a host were good to 28%, and those over 0.1 eV had the right sign in 96% of pairs. Ten phonon energies were 37% too low, largely as they leave out the ions beyond the cell.", "light": "Missed. All 16 energies were too low, by 0.45 eV on average (17%; DD-r²SCAN's missed by 12% and HISS's by 11%) and by up to 1.3 in ZnO, though changes over 0.2 eV within a host all had the right sign. Ten widths in GaN were within 11% on average, but their order was unreliable.", "cross_sections": "Missed badly. 30 of 44 got a value. The 16 that release under three times their relaxation energy were off by a median factor of 10, and by up to 10⁵. The other 14 were off by a median factor of about 6,000, and by up to 10¹⁰ or more, nearly all too low, as were all 7 at attractive centres.", "barriers": "Missed. The cross-sections' own had a value for only 11, which missed by 0.02 eV on average, or as much as their size. Of the 16 classical barriers on the curves, 8 were under 0.1 eV, and the rest were 0.12 to 2.3 eV. So a high barrier or a small cross-section here doesn't show that the real capture is slow."}, "known_error": "A random sample, of 69 levels of 25 defects, was repeated in HSE06 in a cell about twice as large, at one k-point. In gaps over 2 eV the levels moved by 0.3% of the gap on average, the relaxation energies by 1.5% of their mean and the barriers by 5% of theirs. In narrower gaps those were 1.3%, 7% and 27%, the last mostly in a few cases. Cross-sections typically moved under twofold, but at worst by over 10⁵ (in Ge). By the later, fuller set of those repeats, about one in nine distances between the minima, and one in seven Huang–Rhys factors, moved by 10% or more. Searching 26 crossings in all coordinates changed their barriers by about 20% of their mean, and lowered 5 by over 0.1 eV. In a small cell, VASP's HSE06 repeated 172 sums of the two relaxation energies to 0.3% of their mean in the wider gaps, and to 0.5% in the narrower. In one more it ended in another electronic state, and was 55% higher. A barrier that rests on an extended curve is rough. Searching 61 defects again, with three times the random moves, found a lower state at 7 of their 183 stable charges (4%).", "definitions": "Q is the mass-weighted distance along the straight line from the higher charge's minimum (x = 0) to the lower's (x = 1). A charge's relaxation energy is its energy at the other's structure above its own minimum. Its phonon energy is from the cell's curvature along Q about that minimum, and its Huang–Rhys factor counts the phonons in its relaxation. A barrier on the curves is the least classical energy at which the two states meet, with the carrier at its band's edge. Tunnelling or a crossing off the line can make a real activation energy far lower, and a repulsive centre's field adds to it. Marcus's is (released − λ)²/4λ, for the mean relaxation energy λ, where the two are within twofold. A capture is inverted if it releases more than the final charge's relaxation energy. Light's energies are vertical ones, between the level and that band's edge. They're given where they lie in the gap and both charges keep the carrier on the defect, and don't show that it glows. A width is at half height, for a Gaussian. It takes one vibration along the line for all those in the cell, and so is narrower than they would give wherever soft and stiff ones both take part. A cross-section is for direct capture by many phonons alone, into one final structure, and is the coefficient over √(3kT/m), with the density-of-states mass. It leaves out capture through excited or hydrogen-like states, other vibrations, Auger capture and light, so a real one can be far larger. The carrier is taken to be in its band, though many oxides trap holes by themselves. A host's atom between the sites, with an empty site beside it, has sometimes just swung aside by about 1 Å, with its bonds whole. A small v is a vacancy.", "notes_with_values_in_HSE06_unless_they_name_another_method": ["Some of these results are doubtful; see the notes after them."], "band_gap_eV": {"HSE06": 3.02, "DD-r²SCAN": 4.08, "HISS": 4.04, "r²SCAN": 1.79}, "level_above_valence_band_eV": {"HSE06": 0.92, "DD-r²SCAN": 1.6, "HISS": 1.49, "r²SCAN": 0.16}, "distance_between_the_minima_u½Å": {"HSE06": 3.94, "DD-r²SCAN": 4.12, "HISS": 4.14, "r²SCAN": 1.17}, "longest_move_of_an_atom_Å": {"HSE06": 0.28, "DD-r²SCAN": 0.29, "HISS": 0.29, "r²SCAN": 0.09}, "part_of_each_relaxation_energy_from_ions_beyond_the_cell_eV": 0.26, "states": [{"charge": 0, "net_spin_μB": 1, "structure_in_HSE06": "One Si lies 0.30 Å from a 5-fold site of Ga, with 4 O at 1.62 to 1.67 Å. A 5-fold site of Zn is empty, 3.38 Å from the Si.", "relaxation_is_a_rough_one_from_an_extended_curve_in": "r²SCAN", "relaxation_energy_eV": {"HSE06": 0.89, "DD-r²SCAN": 1.2, "HISS": 1.4, "r²SCAN": 0.35}, "phonon_energy_meV": {"HSE06": 22, "DD-r²SCAN": 23, "HISS": 24, "r²SCAN": 23}, "Huang_Rhys_factor": {"HSE06": 33.0, "DD-r²SCAN": 45.0, "HISS": 51.0, "r²SCAN": 7.5}}, {"charge": -1, "net_spin_μB": 0, "structure_in_HSE06": "One Si lies 0.30 Å from a 5-fold site of Ga, with 4 O at 1.62 to 1.67 Å. A 5-fold site of Zn is empty, 3.39 Å from the Si.", "relaxation_energy_eV": {"HSE06": 1.44, "DD-r²SCAN": 1.56, "HISS": 1.62, "r²SCAN": 0.4}, "phonon_energy_meV": {"HSE06": 31, "DD-r²SCAN": 32, "HISS": 33, "r²SCAN": 29}, "Huang_Rhys_factor": {"HSE06": 41.0, "DD-r²SCAN": 44.0, "HISS": 45.0, "r²SCAN": 8.4}}], "electron_capture": {"reaction": "Si_Ga–v_Zn(0) + e⁻ → Si_Ga–v_Zn(-1)", "centre": "neutral", "energy_released_eV": {"HSE06": 2.1, "DD-r²SCAN": 2.49, "HISS": 2.55, "r²SCAN": 1.63}, "barrier_on_the_curves_eV": {"HSE06": 0.09}, "Marcus's_barrier_eV": {"HSE06": 0.19, "DD-r²SCAN": 0.22, "HISS": 0.18, "r²SCAN": 1.06}, "emitted_light_eV": {"HSE06": 0.67, "DD-r²SCAN": 0.93, "HISS": 0.93, "r²SCAN": 1.24}, "its_width_at_0_K_eV": {"HSE06": 0.49, "DD-r²SCAN": 0.5, "HISS": 0.51, "r²SCAN": 0.36}, "absorbed_light_that_frees_the_carrier_eV": {"HSE06": 3.0, "DD-r²SCAN": 3.69, "HISS": 3.95}, "direct_multiphonon_cross_section_at_300_K_cm²": {"HSE06": 5.4e-18, "DD-r²SCAN": 7.4e-19, "HISS": 7.6e-19, "r²SCAN": 3.1e-23}, "its_range_among_the_hybrids_in_decades": 0.9, "in_HSE06": {"coupling_eV_per_u½Å": 0.0092, "coupling_taken_at": "Si_Ga–v_Zn(0)", "Sommerfeld_factor_at_300_K": 1.0, "coefficient_at_300_K_cm³_per_s": 1.3e-10, "cross_section_cm²": {"150 K": 2.1e-18, "450 K": 9.1e-18}, "its_activation_energy_near_300_K_eV": 0.04}}, "hole_capture": {"reaction": "Si_Ga–v_Zn(-1) + h⁺ → Si_Ga–v_Zn(0)", "centre": "attractive", "energy_released_eV": {"HSE06": 0.92, "DD-r²SCAN": 1.6, "HISS": 1.49, "r²SCAN": 0.16}, "barrier_rests_on_an_extended_curve_in": "HSE06, DD-r²SCAN, HISS and r²SCAN", "barrier_on_the_curves_eV": {"HSE06": 0.0, "DD-r²SCAN": 0.02, "HISS": 0.0, "r²SCAN": 0.03}, "Marcus's_barrier_eV": {"HSE06": 0.01, "DD-r²SCAN": 0.01, "HISS": 0.0, "r²SCAN": 0.03}, "emitted_light_eV": {"DD-r²SCAN": 0.39, "HISS": 0.09}, "absorbed_light_that_frees_the_carrier_eV": {"HSE06": 2.35, "DD-r²SCAN": 3.15, "HISS": 3.11, "r²SCAN": 0.55}, "doubts_on_the_cross_section": "A value over 2.1e-14 cm² passes what s-wave scattering allows at 300 K, so it only shows that the capture is very fast.", "direct_multiphonon_cross_section_at_300_K_cm²": {"HSE06": 3e-13, "DD-r²SCAN": 1.7e-13, "HISS": 3.3e-13, "r²SCAN": 1.7e-14}, "its_range_among_the_hybrids_in_decades": 0.3, "in_HSE06": {"coupling_eV_per_u½Å": 0.017, "coupling_taken_at": "Si_Ga–v_Zn(0)", "Sommerfeld_factor_at_300_K": 18.0, "coefficient_at_300_K_cm³_per_s": 2.5e-06, "cross_section_cm²": {"150 K": 7e-13, "450 K": 1.8e-13}, "its_activation_energy_near_300_K_eV": -0.03}}, "agreement_between_methods": {"the_level_lies": {"in the gap's lower half": "HSE06, DD-r²SCAN, HISS and r²SCAN"}, "the_lower_barrier_on_the_curves_is": {"the hole's": "HSE06, DD-r²SCAN, HISS and r²SCAN"}, "the_electron's_capture_is": {"inverted": "HSE06, DD-r²SCAN, HISS and r²SCAN"}, "the_hole's_capture_is": {"inverted": "HSE06, DD-r²SCAN and HISS", "not inverted": "r²SCAN"}, "range_of_λ_among_the_hybrids_as_percent_of_its_mean": 26}, "atoms_in_HSE06": {"orbital_that_takes_the_carrier": "By Löwdin's projections at x = 0.5 and one k-point, which can make like atoms differ, it has 69% on O5 (mostly p) and 9% on O10 (mostly p), and 3% on the half of the atoms that is furthest from the defect.", "bonds_and_near_distances_that_change_most_Å_from_0_to_-1": ["Ga1–O5 2.439 → 1.966", "O6–O5 3.078 → 3.290", "O12–Ga1 1.877 → 2.045", "Zn2–O10 2.028 → 1.947", "Zn1–O5 1.990 → 1.913", "O8–O5 2.946 → 2.871", "Ga2–O5 1.889 → 1.815", "O10–Zn3 2.009 → 1.946", "O6–O8 4.530 → 4.591"], "shortest_distances_between_a_vacancy's_neighbours_Å": ["O–O 2.82 → 2.85 (2.72 in the perfect crystal)", "O–O 2.95 → 2.87 (2.72 in the perfect crystal)", "O–O 3.08 → 3.29 (3.07 in the perfect crystal)", "O–O 3.22 → 3.21 (2.97 in the perfect crystal)", "O–O 3.27 → 3.29 (3.07 in the perfect crystal)", "O–O 3.27 → 3.31 (2.92 in the perfect crystal)"], "columns": "atom | place at x = 0, in Å from the defect's middle | move to x = 1, in Å | moments at x = 0 and 1, in μB | Bader charges likewise", "nearest_atoms": ["Si1 | -1.69 -0.03 -0.12 | -0.01 0.00 0.00 | 0.00 0.00 | 3.29 3.29", "O1 | -0.42 -0.92 0.34 | -0.01 0.00 0.00 | 0.00 0.00 | -1.54 -1.54", "O2 | -3.10 -0.77 0.26 | -0.01 0.00 0.00 | 0.00 0.00 | -1.54 -1.54", "O3 | -1.70 1.59 0.29 | -0.01 0.00 -0.01 | 0.00 0.00 | -1.52 -1.53", "O4 | -1.65 0.02 -1.79 | -0.01 0.00 0.00 | 0.00 0.00 | -1.52 -1.52", "O5 | 3.48 -0.90 0.39 | 0.03 -0.03 0.20 | 0.81 0.00 | -0.78 -1.31", "O6 | 1.67 -0.03 -1.94 | -0.04 0.01 -0.01 | 0.03 0.00 | -1.25 -1.25", "O7 | 1.77 2.04 0.59 | -0.01 0.02 0.01 | 0.00 0.00 | -1.31 -1.31", "O8 | 1.76 0.04 2.59 | -0.01 0.02 0.05 | 0.00 0.00 | -1.32 -1.33", "O9 | -1.72 -0.01 2.60 | 0.01 0.00 -0.01 | 0.00 0.00 | -1.33 -1.33", "Ga1 | 3.32 -0.88 2.82 | 0.05 0.00 -0.27 | 0.01 0.00 | 1.98 2.00", "Zn1 | 3.30 -2.86 0.08 | 0.00 0.09 0.03 | 0.01 0.00 | 1.36 1.35", "Ga2 | 5.07 0.09 0.14 | -0.07 -0.06 0.07 | 0.01 0.00 | 1.99 1.98", "O10 | 4.91 -0.05 2.30 | 0.12 0.09 0.13 | 0.07 0.00 | -1.30 -1.34", "O11 | 3.40 -2.72 2.40 | 0.00 -0.09 0.09 | 0.03 0.00 | -1.32 -1.34", "Zn2 | 5.05 1.93 2.75 | 0.02 0.03 0.02 | 0.00 0.00 | 1.35 1.35", "O12 | 3.39 -0.92 4.70 | 0.01 0.00 -0.10 | 0.00 0.00 | -1.34 -1.32", "Zn3 | 6.67 -0.90 2.77 | 0.02 0.00 0.01 | 0.00 0.00 | 1.35 1.35"]}, "curves_in_HSE06": {"columns": "x | Q in u½Å | the cell's energy in eV above its own minimum, of Si_Ga–v_Zn(0) | of Si_Ga–v_Zn(-1). Brackets mark a point that the curve leaves out, as one charge's electrons are changing their state there or before it, and a dash one that wasn't obtained.", "points": ["-1.53 | -6.04 | 2.622 | (6.056)", "-1.16 | -4.57 | 1.421 | 4.486", "-0.79 | -3.11 | 0.622 | 3.197", "-0.41 | -1.61 | 0.157 | 2.108", "0.00 | 0.00 | 0.000 | 1.175", "0.25 | 0.98 | 0.053 | 0.716", "0.50 | 1.97 | 0.205 | 0.350", "0.75 | 2.95 | 0.432 | 0.098", "1.00 | 3.94 | (0.633) | 0.000", "1.31 | 5.15 | (0.912) | 0.202", "1.52 | 5.97 | (1.375) | 0.648", "1.72 | 6.77 | – | 1.458", "1.90 | 7.50 | – | 2.671"]}, "host_crystal": {"primitive_cell_Å": ["6.6346 0.0248 0.0275", "-1.6479 2.8543 0.0000", "1.6985 0.9806 8.6074"], "supercell_matrix": [[-2, -3, 1], [0, 3, -1], [-1, -3, -1]], "nearest_image_Å": 13.2, "means_over_directions_in_r²SCAN": {"optical_permittivity": 4.05, "static_permittivity": 11.9, "mean_longitudinal_optical_phonon_meV": 70}, "masses_of_one_band_and_valley_in_HSE06": {"electron": {"density_of_states": 0.25, "harmonic_mean": 0.25}, "hole": {"density_of_states": 2.1, "harmonic_mean": 1.7}}}, "notes_on_the_results": {"notes_with_values_in_HSE06_unless_they_name_another_method": ["Si_Ga–v_Zn(0) is never the lowest charge (a negative U), by at least 0.04 eV: +2 and -1 are equal at 0.96 eV from the valence band's edge.", "In HSE06 and DD-r²SCAN the carrier changes its orbital on the defect between the minima. The curves keep to one orbital, so barriers beyond that change are less sure."]}, "run_times": ["HSE06 relaxation and search for lower electronic states in our DFT code, 3 runs (167 atoms): 22 to 41 s each on one H100.", "HSE06 in our DFT code: both charges' relaxations, the points of both curves, and the searches for lower electronic states (167 atoms): 243 s on one H100.", "HSE06 relaxation of the perfect supercell, and band edges in the primitive cell, in our DFT code (168 atoms): 20 s on one H200.", "HSE06 electron–phonon couplings with the band edges in our DFT code (167 atoms): 172 s on one H100.", "DD-r²SCAN in our DFT code: both charges' relaxations, the points of both curves, and the searches for lower electronic states (167 atoms): 329 s on one H100.", "DD-r²SCAN relaxation of the perfect supercell, and band edges in the primitive cell, in our DFT code (168 atoms): 27 s on one H200.", "HISS in our DFT code: both charges' relaxations, the points of both curves, and the searches for lower electronic states (167 atoms): 314 s on one H100.", "HISS relaxation of the perfect supercell, and band edges in the primitive cell, in our DFT code (168 atoms): 41 s on one H200.", "r²SCAN in our DFT code: both charges' relaxations, the points of both curves, and the searches for lower electronic states (167 atoms): 1,081 s on 32 vCPUs (AMD EPYC 9755).", "r²SCAN relaxation of the perfect supercell, and band edges in the primitive cell, in our DFT code (168 atoms): 18 s on 32 vCPUs (AMD EPYC)."]}